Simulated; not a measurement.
{"material": "amorphous Al₀.₈Ca₀.₂O₁.₀₂N₀.₂₅ on monolayer MoS₂", "family": "amorphous insulators on monolayer channels", "design": {"channel": "MoS2", "host": "Al", "guest": "Ca", "share": 0.2, "nitrogen": 0.2}, "what": "one periodic stack of amorphous Al₀.₈Ca₀.₂O₁.₀₂N₀.₂₅ and monolayer MoS₂, with two interfaces", "formula": "Al48Ca12Mo12H8N16O64S24", "method": "A stack is periodic, with one perfect trigonal prismatic sheet of 12 formula units between the two faces of a film of the insulator. The film was melted and quenched alone by the learned potential PET-MAD, with every mass set to 25 u, and four hydrogens on each face, which extra anions balance (two H₂O in an oxide). Restraints kept it within 21 Å, the anions apart, and each hydrogen on an anion near its face. That potential, with D3's dispersion, laid the sheet on the film and set the stack's height. Then r²SCAN+rVV10 relaxed its atoms for up to about eight steps at Γ, and r²SCAN at one other k-point lined up the sheet and the film's middle by the potentials at their atoms. The insulator's edges are medians over 6 cells of the glass alone, which PET-MAD quenched and r²SCAN relaxed. They are from PBE0 with 1/ε∞ of exact exchange, in one snapshot of PET-MAD's zero-point and 300 K vibrations. The sheet is cut from the 2H crystal, as r²SCAN+rVV10 relaxes that. Its edges are the free sheet's in HSE06, each moved as spin–orbit coupling moves r²SCAN's. The code is our DFT code, but for the crystal, the spin–orbit shifts and the glass's ε∞, which are VASP's.", "check_against_measurements": {"summary": "This method failed its check, against 20 barriers for holes by photoemission on MoS₂ and WS₂ of one or more layers. A change of insulator was 1.31 eV off (root mean square), where 0.5 was allowed and predicting no change gives 1.28. The values were 1.0 eV off, and the worst, one each of TiO₂ and ZnO, 2.5 eV. Three changes of channel on silica were 0.95 eV off, against 0.57. Six conduction edges by internal photoemission were from 0.4 eV too low to 1.4 eV too high. These figures are from before hydrogen was tethered to the anions in the melt. The channel's gap, which the barrier for electrons subtracts, is unchecked, as are the density, the permittivity and the bonds.", "properties": {}}, "caveats": ["The barriers rest on the dipoles of the film's faces, which the potential and the assumed amount of hydrogen set, and the standard errors leave that out. The potential feels no long-range field, and nothing keeps a film unpolarised. So a stack's barriers are for the film's middle, between faces whose own can differ by 2 eV. An insulator that is grown on a sheet may meet it quite differently, and its screening of the sheet's gap isn't included.", "A stack has a gap if r²SCAN gives it over 0.3 eV at its one k-point. The others are averaged in, and the mean is unsound if they are the majority.", "By our own rule, a cell is partly crystallised if its cations' strongest Bragg peak is over half a perfect crystal's. Glassy ones have 0.15 to 0.4 of it, and some lie between.", "The hybrid's gaps of these glasses can miss those of real films by about 2 eV either way. Silica's is 9.9 eV against a measured 8.9 (Afanas'ev and Stesmans, 2000).", "The quick quench leaves defects in some films, such as molecules of water, or silicon with under four anions."], "against_photoemission": "This very pair wasn't compared. In the check's Al₂O₃ on monolayer MoS₂, the insulator's conduction edge over the channel's valence edge is 0.31 eV above one group's measured value, and the barrier for holes is 0.61 eV below one group's measured value. In the check's Al₂O₃ on multilayer MoS₂, the barrier for holes is within 0.1 eV of the median of 2 series of measurements (whose values span 0.0 eV). Nitrogen moves the valence edge, and this design may miss by another amount.", "this_stack": {"electron_barrier_ev": 2.491, "hole_barrier_ev": 1.072, "r2scan_gap_at_one_k_point_ev": 0.838}, "mean_of_all_stacks": {"electron_barrier_ev": 2.554, "hole_barrier_ev": 1.006, "percent_with_a_gap": 87.5}, "partly_crystallised": false, "strongest_bragg_peak_of_the_cations": 0.198, "closest_pair_across_without_hydrogen": {"atoms": "S–O", "angstrom": 2.93}, "hydrogens_on_no_anion": 0, "oxygens_with_two_or_more_hydrogens": 0, "quench_ps": 14.7, "structure_from_learned_potential": {"lattice_angstrom": [[11.0, 0.0, 0.0], [-5.5, 9.526, 0.0], [0.0, 0.0, 26.544]], "sites_fractional": [["Mo", 0.1543, 0.6378, 0.0488], ["S", 0.8189, 0.3042, 0.9897], ["S", 0.8185, 0.3043, 0.1073], ["Mo", 0.3195, 0.9718, 0.049], ["S", 0.9869, 0.6388, 0.9903], ["S", 0.9861, 0.6383, 0.1059], ["Mo", 0.1537, 0.139, 0.0493], ["S", 0.8188, 0.8045, 0.9903], ["S", 0.8204, 0.806, 0.1077], ["Mo", 0.3189, 0.4712, 0.0493], ["S", 0.9871, 0.1385, 0.9909], ["S", 0.9859, 0.1391, 0.1075], ["Mo", 0.4851, 0.8041, 0.0491], ["S", 0.1533, 0.4714, 0.9902], ["S", 0.1525, 0.4716, 0.1079], ["Mo", 0.4824, 0.302, 0.0495], ["S", 0.1536, 0.9729, 0.9904], ["S", 0.1532, 0.9726, 0.1073], ["Mo", 0.6522, 0.6388, 0.0495], ["S", 0.3186, 0.305, 0.9908], ["S", 0.3187, 0.3057, 0.1082], ["Mo", 0.8194, 0.9712, 0.049], ["S", 0.4856, 0.6381, 0.9908], ["S", 0.4851, 0.6385, 0.108], ["Mo", 0.6514, 0.1382, 0.0484], ["S", 0.32, 0.8052, 0.9903], ["S", 0.3194, 0.805, 0.1074], ["Mo", 0.8188, 0.4696, 0.0483], ["S", 0.4844, 0.1384, 0.9904], ["S", 0.4857, 0.1376, 0.1079], ["Mo", 0.9865, 0.8066, 0.0486], ["S", 0.6487, 0.4693, 0.9923], ["S", 0.6523, 0.469, 0.1064], ["Mo", 0.9859, 0.3054, 0.0489], ["S", 0.6515, 0.9699, 0.9903], ["S", 0.6523, 0.9721, 0.1072], ["Al", 0.1711, 0.5174, 0.3613], ["Al", 0.321, 0.5839, 0.664], ["Al", 0.7105, 0.5869, 0.3679], ["O", 0.8826, 0.3419, 0.5448], ["N", 0.1499, 0.8724, 0.3708], ["N", 0.5655, 0.4572, 0.4096], ["O", 0.1171, 0.9829, 0.4832], ["O", 0.4586, 0.6409, 0.4642], ["O", 0.5143, 0.7251, 0.2781], ["O", 0.8867, 0.3332, 0.3107], ["Al", 0.3634, 0.5612, 0.2934], ["Ca", 0.5842, 0.8824, 0.7273], ["N", 0.6065, 0.8321, 0.3839], ["O", 0.0339, 0.7231, 0.4595], ["O", 0.7998, 0.2631, 0.3982], ["O", 0.4993, 0.2854, 0.5075], ["Al", 0.2219, 0.2444, 0.2796], ["O", 0.6441, 0.4746, 0.6951], ["N", 0.0004, 0.6457, 0.5616], ["N", 0.4832, 0.5145, 0.7546], ["Ca", 0.5767, 0.8748, 0.8693], ["O", 0.9856, 0.7846, 0.738], ["O", 0.5074, 0.6467, 0.6525], ["Al", 0.7895, 0.8926, 0.3977], ["Al", 0.0757, 0.8229, 0.5188], ["N", 0.6762, 0.463, 0.5869], ["O", 0.9923, 0.0707, 0.7702], ["O", 0.787, 0.4664, 0.4827], ["O", 0.0648, 0.9081, 0.5772], ["N", 0.8355, 0.8628, 0.2677], ["Ca", 0.9749, 0.3626, 0.6642], ["O", 0.1072, 0.5951, 0.401], ["Al", 0.4586, 0.2684, 0.3744], ["O", 0.5978, 0.3003, 0.3323], ["O", 0.776, 0.576, 0.8902], ["O", 0.8045, 0.0836, 0.6838], ["Al", 0.7086, 0.6434, 0.8486], ["Al", 0.4227, 0.5885, 0.8045], ["Ca", 0.4455, 0.0443, 0.4994], ["Al", 0.3464, 0.8337, 0.645], ["Ca", 0.5191, 0.3685, 0.2586], ["O", 0.3113, 0.9463, 0.766], ["Al", 0.0815, 0.4444, 0.7912], ["O", 0.5502, 0.0788, 0.7153], ["N", 0.6418, 0.7538, 0.559], ["O", 0.8389, 0.7392, 0.6291], ["N", 0.9412, 0.5662, 0.6667], ["O", 0.5487, 0.6419, 0.8537], ["Ca", 0.9004, 0.9756, 0.6242], ["O", 0.3538, 0.8246, 0.4295], ["O", 0.6218, 0.5745, 0.3139], ["Al", 0.5065, 0.8089, 0.4411], ["Al", 0.7015, 0.6451, 0.5872], ["O", 0.8387, 0.7582, 0.3913], ["Ca", 0.954, 0.3946, 0.458], ["O", 0.3505, 0.3536, 0.5863], ["O", 0.8722, 0.0474, 0.3582], ["O", 0.1582, 0.1064, 0.6498], ["Ca", 0.23, 0.9355, 0.2809], ["O", 0.747, 0.03, 0.7902], ["Al", 0.1874, 0.0137, 0.4172], ["Al", 0.7155, 0.9122, 0.5176], ["O", 0.3045, 0.2692, 0.3463], ["Al", 0.5177, 0.7701, 0.6002], ["Al", 0.9961, 0.7254, 0.6221], ["Al", 0.6514, 0.1031, 0.6604], ["O", 0.0922, 0.1046, 0.4117], ["Al", 0.1791, 0.6633, 0.5548], ["O", 0.0811, 0.8016, 0.2222], ["O", 0.2461, 0.829, 0.5205], ["O", 0.8248, 0.0463, 0.5591], ["O", 0.3421, 0.4187, 0.2601], ["O", 0.0392, 0.2292, 0.4973], ["N", 0.536, 0.9303, 0.6304], ["Ca", 0.9067, 0.5809, 0.2118], ["O", 0.2995, 0.3726, 0.4423], ["Al", 0.8722, 0.9942, 0.8211], ["Al", 0.195, 0.2771, 0.3932], ["O", 0.7378, 0.2817, 0.6475], ["O", 0.7011, 0.0176, 0.2881], ["Al", 0.8817, 0.1312, 0.7437], ["Al", 0.4493, 0.1249, 0.7538], ["O", 0.5656, 0.0669, 0.8694], ["Al", 0.8278, 0.7481, 0.7627], ["O", 0.0762, 0.3386, 0.383], ["Al", 0.005, 0.6386, 0.7278], ["Al", 0.2093, 0.2837, 0.6306], ["Al", 0.6707, 0.6954, 0.2637], ["N", 0.0373, 0.211, 0.2799], ["N", 0.3051, 0.6691, 0.6035], ["N", 0.1154, 0.6167, 0.7709], ["N", 0.3845, 0.1019, 0.411], ["O", 0.9805, 0.3811, 0.8479], ["O", 0.4155, 0.9069, 0.3246], ["Al", 0.1878, 0.7024, 0.4564], ["Al", 0.342, 0.9294, 0.3799], ["N", 0.2317, 0.4008, 0.6842], ["Al", 0.2215, 0.0177, 0.6107], ["Al", 0.2882, 0.7714, 0.7656], ["O", 0.1684, 0.5671, 0.4995], ["Al", 0.5539, 0.868, 0.3228], ["O", 0.9747, 0.4305, 0.2125], ["O", 0.7187, 0.7733, 0.7224], ["O", 0.5845, 0.277, 0.785], ["Al", 0.7506, 0.447, 0.6509], ["Al", 0.4797, 0.3056, 0.5719], ["O", 0.5802, 0.9312, 0.4913], ["Al", 0.0177, 0.0708, 0.4729], ["O", 0.3381, 0.7359, 0.7019], ["O", 0.4237, 0.7527, 0.7976], ["Al", 0.4393, 0.5264, 0.4159], ["O", 0.3447, 0.2203, 0.7429], ["O", 0.8285, 0.8186, 0.8233], ["N", 0.6805, 0.5757, 0.217], ["Ca", 0.7443, 0.2381, 0.8271], ["Al", 0.8826, 0.0337, 0.2895], ["O", 0.3488, 0.55, 0.3627], ["O", 0.296, 0.1482, 0.257], ["Al", 0.5932, 0.6072, 0.6997], ["O", 0.2018, 0.8654, 0.6457], ["Al", 0.6169, 0.4052, 0.4663], ["Al", 0.0233, 0.3725, 0.2635], ["Ca", 0.291, 0.4532, 0.5166], ["O", 0.9505, 0.31, 0.7521], ["O", 0.2437, 0.4384, 0.795], ["O", 0.1791, 0.5247, 0.295], ["Al", 0.8378, 0.4755, 0.5463], ["O", 0.0536, 0.2645, 0.6037], ["O", 0.8495, 0.5453, 0.3646], ["Al", 0.9885, 0.7139, 0.3934], ["O", 0.7394, 0.5757, 0.7901], ["Al", 0.306, 0.3659, 0.7415], ["O", 0.3913, 0.1236, 0.5884], ["O", 0.8337, 0.0286, 0.8811], ["Al", 0.7722, 0.3603, 0.3504], ["Ca", 0.1475, 0.0107, 0.732], ["Al", 0.943, 0.2239, 0.5515], ["Al", 0.5932, 0.428, 0.7609], ["O", 0.8362, 0.9433, 0.4646], ["Al", 0.9053, 0.2224, 0.3574], ["H", 0.6681, 0.5964, 0.1807], ["H", 0.9117, 0.8516, 0.2501], ["H", 0.6736, 0.0444, 0.2576], ["H", 0.0925, 0.8615, 0.194], ["H", 0.5089, 0.0879, 0.8912], ["H", 0.886, 0.0466, 0.912], ["H", 0.014, 0.4322, 0.8789], ["H", 0.743, 0.5517, 0.9241]]}, "structure_after_r2scan": {"lattice_angstrom": [[11.0, 0.0, 0.0], [-5.5, 9.526, 0.0], [0.0, 0.0, 26.544]], "sites_fractional": [["Mo", 0.1206, 0.5957, 0.0548], ["S", 0.788, 0.2634, 0.995], ["S", 0.7868, 0.2627, 0.1134], ["Mo", 0.2867, 0.9287, 0.054], ["S", 0.9542, 0.5956, 0.9955], ["S", 0.9526, 0.5966, 0.1126], ["Mo", 0.1206, 0.0971, 0.0542], ["S", 0.7865, 0.7641, 0.9951], ["S", 0.7881, 0.7652, 0.1127], ["Mo", 0.2868, 0.4297, 0.0544], ["S", 0.9544, 0.0978, 0.9959], ["S", 0.9537, 0.0967, 0.1133], ["Mo", 0.4532, 0.7623, 0.0543], ["S", 0.1205, 0.4301, 0.9956], ["S", 0.1204, 0.4295, 0.1141], ["Mo", 0.4514, 0.2608, 0.0541], ["S", 0.1204, 0.9301, 0.9951], ["S", 0.1201, 0.9301, 0.1123], ["Mo", 0.6206, 0.597, 0.0543], ["S", 0.2863, 0.2633, 0.9953], ["S", 0.2864, 0.2628, 0.1135], ["Mo", 0.787, 0.9301, 0.054], ["S", 0.4535, 0.596, 0.9955], ["S", 0.4542, 0.5964, 0.1135], ["Mo", 0.6204, 0.0969, 0.0536], ["S", 0.2865, 0.7617, 0.9955], ["S", 0.2872, 0.7629, 0.1135], ["Mo", 0.7867, 0.4283, 0.0541], ["S", 0.4525, 0.0954, 0.995], ["S", 0.4533, 0.0953, 0.113], ["Mo", 0.9529, 0.7633, 0.0535], ["S", 0.6184, 0.4276, 0.9963], ["S", 0.6185, 0.4267, 0.1123], ["Mo", 0.954, 0.2642, 0.0547], ["S", 0.6193, 0.9288, 0.9949], ["S", 0.6204, 0.9303, 0.1128], ["Al", 0.1805, 0.5287, 0.3585], ["Al", 0.3276, 0.5951, 0.6632], ["Al", 0.7218, 0.5998, 0.3662], ["O", 0.894, 0.3546, 0.5431], ["N", 0.1622, 0.8845, 0.3687], ["N", 0.5759, 0.4694, 0.4076], ["O", 0.1289, 0.9946, 0.4811], ["O", 0.4667, 0.6514, 0.4624], ["O", 0.5237, 0.735, 0.2752], ["O", 0.8985, 0.3482, 0.3075], ["Al", 0.3721, 0.5714, 0.2906], ["Ca", 0.5903, 0.8895, 0.7239], ["N", 0.6167, 0.842, 0.3823], ["O", 0.0433, 0.7335, 0.4577], ["O", 0.8111, 0.2731, 0.3951], ["O", 0.5057, 0.2999, 0.5066], ["Al", 0.2308, 0.2529, 0.2773], ["O", 0.6548, 0.4867, 0.6959], ["N", 0.0089, 0.6575, 0.56], ["N", 0.4893, 0.5227, 0.7548], ["Ca", 0.5878, 0.8895, 0.8622], ["O", 0.9916, 0.7926, 0.7391], ["O", 0.5158, 0.6621, 0.654], ["Al", 0.8001, 0.9046, 0.3959], ["Al", 0.0852, 0.8341, 0.517], ["N", 0.6864, 0.4754, 0.586], ["O", 0.9984, 0.0776, 0.7695], ["O", 0.7939, 0.4753, 0.4812], ["O", 0.0734, 0.9214, 0.5748], ["N", 0.8427, 0.8732, 0.2622], ["Ca", 0.9813, 0.3712, 0.6634], ["O", 0.1171, 0.6053, 0.399], ["Al", 0.4688, 0.2798, 0.3732], ["O", 0.6079, 0.3114, 0.3306], ["O", 0.7632, 0.5849, 0.8976], ["O", 0.8109, 0.0925, 0.6829], ["Al", 0.7104, 0.6529, 0.8504], ["Al", 0.4266, 0.5973, 0.8039], ["Ca", 0.4515, 0.0543, 0.4978], ["Al", 0.3524, 0.8444, 0.6432], ["Ca", 0.5262, 0.3764, 0.2586], ["O", 0.3175, 0.9563, 0.7648], ["Al", 0.0867, 0.4536, 0.7904], ["O", 0.5616, 0.0922, 0.7162], ["N", 0.6552, 0.7693, 0.5595], ["O", 0.8507, 0.7522, 0.6289], ["N", 0.9502, 0.5762, 0.6656], ["O", 0.5511, 0.6531, 0.8537], ["Ca", 0.9095, 0.9864, 0.6216], ["O", 0.3642, 0.8362, 0.4279], ["O", 0.6337, 0.5866, 0.3118], ["Al", 0.5165, 0.8202, 0.4394], ["Al", 0.7146, 0.6588, 0.5863], ["O", 0.8504, 0.7708, 0.3894], ["Ca", 0.963, 0.4066, 0.4558], ["O", 0.3599, 0.3674, 0.5859], ["O", 0.8817, 0.0577, 0.3555], ["O", 0.1649, 0.118, 0.6483], ["Ca", 0.2461, 0.9455, 0.2793], ["O", 0.753, 0.0354, 0.7898], ["Al", 0.1985, 0.0254, 0.415], ["Al", 0.7258, 0.9248, 0.5164], ["O", 0.3154, 0.2801, 0.3437], ["Al", 0.5264, 0.7822, 0.5994], ["Al", 0.0058, 0.7359, 0.6211], ["Al", 0.6572, 0.114, 0.6598], ["O", 0.1022, 0.1154, 0.4096], ["Al", 0.1875, 0.6731, 0.553], ["O", 0.0871, 0.8008, 0.2248], ["O", 0.255, 0.8391, 0.519], ["O", 0.8363, 0.0602, 0.5572], ["O", 0.3502, 0.4278, 0.2575], ["O", 0.0518, 0.2418, 0.4956], ["N", 0.5428, 0.9417, 0.63], ["Ca", 0.9141, 0.5811, 0.2238], ["O", 0.3098, 0.3845, 0.4391], ["Al", 0.8815, 0.0043, 0.8211], ["Al", 0.2044, 0.2873, 0.3905], ["O", 0.7447, 0.2926, 0.6469], ["O", 0.7108, 0.0267, 0.2857], ["Al", 0.8871, 0.1373, 0.7427], ["Al", 0.455, 0.135, 0.753], ["O", 0.5736, 0.0781, 0.8679], ["Al", 0.8349, 0.7566, 0.7648], ["O", 0.0868, 0.3499, 0.3797], ["Al", 0.0123, 0.6485, 0.7267], ["Al", 0.2181, 0.2965, 0.6297], ["Al", 0.6797, 0.7039, 0.2609], ["N", 0.0462, 0.2193, 0.2775], ["N", 0.3134, 0.6804, 0.6025], ["N", 0.1214, 0.6258, 0.7702], ["N", 0.396, 0.114, 0.4096], ["O", 0.9834, 0.3953, 0.847], ["O", 0.4264, 0.917, 0.3229], ["Al", 0.1977, 0.7134, 0.4543], ["Al", 0.3542, 0.942, 0.3784], ["N", 0.2386, 0.412, 0.6838], ["Al", 0.2284, 0.0299, 0.6089], ["Al", 0.2939, 0.7811, 0.764], ["O", 0.1776, 0.5776, 0.4976], ["Al", 0.564, 0.877, 0.321], ["O", 0.9831, 0.4326, 0.2084], ["O", 0.7259, 0.7817, 0.7245], ["O", 0.5873, 0.2858, 0.786], ["Al", 0.7588, 0.4584, 0.6503], ["Al", 0.4883, 0.3186, 0.5713], ["O", 0.5898, 0.9422, 0.4899], ["Al", 0.0289, 0.0821, 0.4713], ["O", 0.343, 0.7479, 0.7006], ["O", 0.4298, 0.7623, 0.7957], ["Al", 0.4494, 0.5393, 0.4132], ["O", 0.3492, 0.228, 0.7418], ["O", 0.8347, 0.8278, 0.8257], ["N", 0.6916, 0.5798, 0.216], ["Ca", 0.7515, 0.2452, 0.8228], ["Al", 0.8916, 0.0423, 0.2868], ["O", 0.3582, 0.5615, 0.3596], ["O", 0.3042, 0.1565, 0.2543], ["Al", 0.601, 0.6177, 0.7001], ["O", 0.2068, 0.8763, 0.6444], ["Al", 0.6242, 0.4183, 0.4653], ["Al", 0.0343, 0.3792, 0.2606], ["Ca", 0.2984, 0.4612, 0.5138], ["O", 0.9537, 0.3158, 0.7524], ["O", 0.2482, 0.4464, 0.7948], ["O", 0.1873, 0.5351, 0.2918], ["Al", 0.8469, 0.4868, 0.5448], ["O", 0.0639, 0.279, 0.6022], ["O", 0.8607, 0.5573, 0.3618], ["Al", 0.0002, 0.7274, 0.3914], ["O", 0.7448, 0.5845, 0.793], ["Al", 0.3122, 0.3751, 0.7408], ["O", 0.3997, 0.1363, 0.5879], ["O", 0.8439, 0.0462, 0.8801], ["Al", 0.7826, 0.3714, 0.3485], ["Ca", 0.1535, 0.0186, 0.7297], ["Al", 0.9548, 0.2373, 0.5496], ["Al", 0.6011, 0.4387, 0.7617], ["O", 0.8466, 0.955, 0.4631], ["Al", 0.9168, 0.2339, 0.3541], ["H", 0.681, 0.5938, 0.1789], ["H", 0.921, 0.8598, 0.2479], ["H", 0.68, 0.0444, 0.254], ["H", 0.0843, 0.8592, 0.1983], ["H", 0.5053, 0.0974, 0.8826], ["H", 0.8932, 0.0624, 0.9116], ["H", 0.0117, 0.4554, 0.876], ["H", 0.7021, 0.5371, 0.9255]]}, "definitions": "The barrier for holes is the channel's valence edge less the insulator's, and that for electrons is the insulator's conduction edge less the channel's. By our own rule, the glass's valence edge passes over one filled level for every 20 anions, which in oxides usually puts it 0.2 to 0.7 eV under the highest, and with nitrogen can put it further. Its conduction edge passes over up to as many empty levels that are spread over fewer than ten atoms.", "run_times": ["r²SCAN and HSE06 on the channel in our DFT code, 2 runs (3 to 12 atoms): 8 to 30 s each on 16 vCPUs (AMD EPYC, Intel Xeon).", "melt, quench and vibrations of the glass with PET-MAD, 6 runs (125 atoms): 1,982 to 4,266 s each on 4 vCPUs (AMD EPYC).", "r²SCAN relaxation of the glass in our DFT code, 6 runs (125 atoms): 83 to 219 s each on 16 vCPUs (AMD EPYC, Intel Xeon).", "levels of the glass in our DFT code, once with HSE06 and twice with dielectric-dependent PBE0, 6 runs (125 atoms): 193 to 330 s each on 16 vCPUs (AMD EPYC, Intel Xeon).", "melt and quench of the film with PET-MAD, 16 runs (148 atoms): 2,238 to 3,817 s each on 4 vCPUs (AMD EPYC).", "relaxation of the sheet on the film with PET-MAD and D3, 16 runs (184 atoms): 375 to 925 s each on 4 vCPUs (AMD EPYC).", "r²SCAN+rVV10 relaxation of the stack in our DFT code, 16 runs (184 atoms): 57 to 142 s each on 16 vCPUs (AMD EPYC, Intel Xeon)."]}